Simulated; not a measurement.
{"formula": "BaNdSn2S6", "space_group": "Pmc2_1", "property": "Mössbauer parameters", "of": {"nucleus": "119Sn"}, "method": {"name": "r²SCAN", "program": "our DFT code", "known_error": "In our tests its isomer shifts missed 27 measured ones by 0.12 mm/s on average, and its splittings were typically a quarter off, and too large for tin(II)."}, "notes": ["The parameters are for atoms at rest. Velocities are for the γ ray of 23.87 keV. The splitting has the sign of eQVzz, for the excited level's tabulated quadrupole moment Q of −132 mb (Stone, IAEA, INDC(NDS)-0833, 2021). A site's number counts its element's sites in the structure's order.", "The isomer shift is against CaSnO₃ or SnO₂, from the density at the nucleus by a straight line that is fitted to the measured shifts of 27 sites. How well it ranks similar crystals hasn't been tested. Any hyperfine field from the 4f moments of Nd is left out.", "Spin–orbit coupling is left out, which can move the gradients at and beside Sn. In our tests it moved some heavy elements' by next to nothing, and Bi's in Bi₂Se₃ by over half.", "The remaining notes are on the crystal's structure and ground state.", "Nd is calculated as trivalent, with its 4f electrons held in the core, so their moment and levels are left out. Its PAW file is pslibrary's, regenerated with an added f projector that was set by agreement with VASP.", "The ground state's values with spin–orbit coupling are our DFT code's without it, plus the changes that VASP finds in r²SCAN, since our DFT code can't add it with our PAW files that hold 4f electrons in the core."], "values": {"sites": {"Sn1": {"isomer_shift_mm_per_s": 3.92, "quadrupole_splitting_mm_per_s": 0.38, "Vzz_1e21_V_per_m2": -4.6, "asymmetry": 0.14, "Vzz_axis": "at 14° to its shortest bond (to S)"}, "Sn2": {"isomer_shift_mm_per_s": 1.19, "quadrupole_splitting_mm_per_s": 0.68, "Vzz_1e21_V_per_m2": -7.83, "asymmetry": 0.52, "Vzz_axis": "towards a neighbouring S"}, "Sn3": {"isomer_shift_mm_per_s": 1.24, "quadrupole_splitting_mm_per_s": -0.47, "Vzz_1e21_V_per_m2": 5.57, "asymmetry": 0.27, "Vzz_axis": "along a"}, "Sn4": {"isomer_shift_mm_per_s": 1.25, "quadrupole_splitting_mm_per_s": -0.77, "Vzz_1e21_V_per_m2": 9.18, "asymmetry": 0.32, "Vzz_axis": "along a"}}, "mean_isomer_shift_mm_per_s": 1.9}, "structure": {"cell": {"a": 4.021, "b": 20.205, "c": 12.032}, "sites": [["Ba", "2a", 0, 0.0792, 0], ["Ba", "2a", 0, 0.3644, 0.4365], ["Nd", "2a", 0, 0.1216, 0.365], ["Nd", "2a", 0, 0.4197, 0.059], ["Sn", "2a", 0, 0.2517, 0.776], ["Sn", "2b", 0.5, 0.0901, 0.6748], ["Sn", "2b", 0.5, 0.2496, 0.1852], ["Sn", "2b", 0.5, 0.4238, 0.7349], ["S", "2a", 0, 0.0149, 0.7397], ["S", "2a", 0, 0.1653, 0.6028], ["S", "2a", 0, 0.2582, 0.0645], ["S", "2a", 0, 0.4924, 0.78], ["S", "2b", 0.5, 0.043, 0.4779], ["S", "2b", 0.5, 0.1228, 0.1875], ["S", "2b", 0.5, 0.1593, 0.8472], ["S", "2b", 0.5, 0.2317, 0.3867], ["S", "2b", 0.5, 0.3181, 0.6357], ["S", "2b", 0.5, 0.3639, 0.9157], ["S", "2b", 0.5, 0.3726, 0.2206], ["S", "2b", 0.5, 0.4761, 0.539]], "relaxed_in": "r²SCAN", "starting_structure": "a measured one from the Crystallography Open Database"}, "ground_state": {"method": "r²SCAN", "program": "our DFT code", "energy_above_hull_meV_per_atom": 0, "magnetic_order_without_4f_moments": "none"}, "notes_on_the_results": {"notes": ["By Löwdin's projections, Sn2's valence shell holds 1.19 s and 1.94 p electrons, of which the p orbital along the axis of Vzz holds 0.66 electrons, and the two across it 0.64 each on average; Sn3's valence shell holds 1.17 s and 2.00 p electrons, of which the p orbital along the axis of Vzz holds 0.66 electrons, and the two across it 0.67 each on average; Sn4's valence shell holds 1.17 s and 1.97 p electrons, of which the p orbital along the axis of Vzz holds 0.63 electrons, and the two across it 0.67 each on average. These counts move charge from anions to cations, so they compare only between sites with like neighbours, and to about 0.03 electron. In our tests an imbalance of under 0.2 electron followed the gradient poorly. In a few test crystals an s electron was worth about +3.6 mm/s of shift, and a p electron −0.4.", "The remaining notes are on the crystal's structure and ground state.", "At its size, the gap in r²SCAN is typically 20 to 40% too narrow, by our tests, and can be under half the real one."]}, "run_times": {"this_property": ["Our DFT code, r²SCAN single point with electric field gradients (40 atoms, 40 k-points): 55 s on 16 vCPUs (AMD EPYC).", "Our DFT code, r²SCAN single point (40 atoms, 40 k-points): 77 s on 16 vCPUs (Intel Xeon).", "Together these used 35 vCPU-minutes."]}}